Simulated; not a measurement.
{"formula": "UO", "space_group": "C2/m", "property": "the band gap in LAK, TASK, mTASK or HLE17, semilocal stand-ins for a hybrid", "method": {"name": "a meta-GGA made for gaps, starting from the crystal as relaxed in r²SCAN+U (U = 1 eV on uranium)", "program": "VASP 6.6.1", "settings": {"functional": "TASK"}, "run_in": "TASK", "in_general": "Each meta-GGA is self-consistent on the ground state's structure and magnetic order, without spin–orbit coupling. Against measured gaps, our mean signed errors for s–p semiconductors and for insulators over 4.5 eV were: TASK +0.1 and −0.5 eV, mTASK +0.4 and +0.5, LAK −0.2 and −2.4, HLE17 −0.3 and −1.7, and r²SCAN −0.6 and −2.5. All were low for oxides with empty d shells, and TASK averaged −0.7 in oxides and fluorides. VASP gives the levels, and our own scripts find the band edges. Any check in GPAW calls Libxc through a wrapper of our own for LAK and HLE17, and makes some of its PAW files afresh.", "caveats": ["In an insulator, potentials of this kind put the f levels of U too near the Fermi level. So a real gap that involves them usually comes out too small, and is often missing where the shell holds electrons.", "Rock-salt UO is known only with some C or N in place of O. This is the ideal pure compound."]}, "notes": ["In an insulator, potentials of this kind put the f levels of U too near the Fermi level. So a real gap that involves them usually comes out too small, and is often missing where the shell holds electrons."], "caution": "Some of these results are doubtful; see the notes after them.", "values": {"band_gap_in_TASK_in_eV": 0, "excess_of_the_least_direct_gap_over_the_band_gap_in_TASK_in_eV": null}, "structure": {"cell": {"a": 5.926, "b": 3.45, "c": 3.63, "beta": 122.95}, "sites": [["U", "2a", 0, 0, 0], ["O", "2d", 0, 0.5, 0.5]], "relaxed_in": "r²SCAN+U (U = 1 eV on uranium)", "starting_structure": "a calculated one from the Materials Project"}, "notes_on_the_results": {"notes": ["Band gap in TASK, by VASP, on the structure and in the magnetic order that r²SCAN+U gave: none, or under 0.05 eV, as the valence and conduction bands touch or nearly do. It keeps the ground state's symmetry and order of moments, so a gapped state with the orbitals or the charges ordered otherwise would be missed. It has no U, but was started by a run in r²SCAN with one, in the ground state's filling of the f orbitals, and ended with markedly different occupations.", "Band gap in r²SCAN+U itself, by our DFT code in the ground state: none, as the valence and conduction bands overlap, by at least 0.37 eV.", "Moments within atomic spheres in TASK: U 2.31 μB (r²SCAN+U has 2.33)."], "on_the_method": {"caveats": ["The run that gave this gap has no U, but was started by a run in r²SCAN with one, in the ground state's filling of the f orbitals, and ended with markedly different occupations."]}}, "run_times": {"this_calculation": ["VASP, TASK ground state and band-edge search, including its r²SCAN+U start (4 atoms, 360 k-points, spin-polarised): 19 min on 16 vCPUs (Intel Xeon)."]}}